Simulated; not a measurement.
{"step": "SiH3SiH2SiH2* → SiH2SiH2* + SiH3*", "face": "δ-Ni₂Si(100)", "about": "Part of a network of reactions for the thermal atomic layer deposition of Ni2Si on itself. The slab was cut from the crystal at rev-vdW-DF2's lattice (a = 5.016, b = 3.715, c = 7.040 Å), and is 6.9 Å thick, with its lowest 44% of atoms held and Ni outermost. In rev-vdW-DF2 it had the lowest surface energy, by only 1 to 3%, of 57 endings of 9 low-index faces that aren't polar, each in its smallest cell, at chemical potentials midway between those of the film's equilibria with its two neighbouring solids. In rev-vdW-DF2's tests of this slab with Cl, CO and an adatom, a finer k-mesh than the energies' moved an energy of adsorption by up to 0.007 eV (0.5%), a wider cell (where the site was the same) by 0.009 eV (0.7%), and more held layers by 0.07 eV (5.0%), where the percentages are of those energies' mean size. The film is taken to be this form of the crystal, though it may grow in another, or be amorphous.", "method": "Plane-wave PAW DFT in our DFT code. rev-vdW-DF2 made the structures and vibrations, from starts that learned potentials proposed, and r²SCAN+rVV10, optB88-vdW and RPBE are single points on those structures. optB88-vdW is close kin to rev-vdW-DF2, so their agreement shows little, and RPBE has no dispersion, so it binds large fragments too weakly. A star marks what is adsorbed. Each fragment is alone in its cell on a clean face, where a film that grows is crowded and rough. Energies are electronic, with no zero-point energy unless they say so. The slab is Ni48Si24, with its lowest 32 atoms held, in a cell of 1.05 nm² by 22.5 Å, with a dipole correction. Its k-mesh is 2×2 shifted for structures and 3×3 for energies, which are extrapolated from a Gaussian smearing of 0.2 eV. Each energy had a search for lower electronic states. rev-vdW-DF2's also tested for a magnet, and the other methods have spin only where it found one. Wavenumbers are with the slab held still, so by the reduced mass the stretch of a bond to one of its atoms is too low, by up to about half where that atom is much the lighter. Reactants and products are each at their lowest found, and apart, from runs that aren't among those timed here. Atoms count as bonded within 1.22 times the sum of their covalent radii plus 0.1 Å, and hollows of different stacking aren't told apart.", "search": "The learned potential PET-MAD began 18 scans and 40 guesses with the bonds half made, and refined the lowest, which it also tried at 24 other places. Another learned potential climbed from 32 copies of the lowest tops. DFT tried 2 of the lowest paths, and a lower one may exist. Moves between sites and conformers are taken to be faster than the step. One calculator jumped between all these structures, which is the likely cause of any warning on its trajectory's energy.", "known_errors": ["Against 15 barriers of small molecules on Ru, Rh, Ir and NiAl, derived from measurements (three are those of functionals that match molecular beams, one of them RPBE), the mean absolute error was 0.41 eV (46% of the mean size) in rev-vdW-DF2, 0.50 (55%) in r²SCAN+rVV10, 0.35 (39%) in optB88-vdW and 0.16 (18%) in RPBE. On average rev-vdW-DF2 put the 7 from the gas 0.56 eV (77%) too low, the 5 splittings on the surface 0.29 eV (31%) too low and the 3 recombinations 0.28 eV (22%) too high. In rev-vdW-DF2, 29 differences between them of over 0.2 eV (0.87 on average) were 58% off, and 86% had the right sign. So rev-vdW-DF2 missed our pass mark (0.2 eV and 25%, with differences under 50% off and 85% right in sign). RPBE met it. Trends between faces are barely tested. No measured case had a halogen, a precursor or a large ligand, or was on Mo or a silicide.", "A random 162 steps were searched again on PET-MAD alone, about three times as hard and from another seed. In rev-vdW-DF2 its top was over 0.1 eV lower (about 14% of a typical barrier) in 24, and that much higher in 11. Only 10 of the lower ones were converged saddles that lead to the products, and those were at most 0.5 eV lower.", "As a test of the program alone, VASP made r²SCAN+rVV10 single points on the same structures for 1099 steps of smaller fragments without spin. Its barriers differed from our DFT code's by a mean 0.004 eV (0.6% of their mean size), and by at most 0.03."], "outcome": "The top is a saddle that was converged on DFT's forces, with a negative curvature along its mode. DFT relaxations from its two sides gave the structures before and after it. Those could stop at 0.05 eV/Å, so either may be a shelf and no true minimum. The Si–Si distance is already 2.98 Å in the minimum before this saddle, which is past what counts as a bond. ", "top_above_the_reactants_eV": {"rev-vdW-DF2": 0.18, "r²SCAN+rVV10": 0.11, "optB88-vdW": 0.23, "RPBE": 0.28, "range": "0.17 eV, 85% of their mean size (0.12 eV without RPBE)"}, "reaction_energy_eV": {"rev-vdW-DF2": -0.64, "r²SCAN+rVV10": -0.84, "optB88-vdW": -0.59, "RPBE": -0.49, "range": "0.35 eV, 55% of their mean size (0.25 eV without RPBE)", "signs": "agree"}, "rates": {"about": "By transition-state theory, at kT/h over the highest in free energy of the top and the two sides, with no tunnelling, diffusion or count of equivalent paths. Where two fragments meet, a constant is per site, and is to be multiplied by both coverages. The adsorbate's atoms vibrate harmonically on a rigid slab, with imaginary modes and those under 50 cm⁻¹ raised to that, which understates the entropy of what is loosely bound.", "°C": [200, 300, 400], "forward": {"rev-vdW-DF2_zero_point_change_to_the_top_eV": -0.03, "rev-vdW-DF2_prefactor_over_the_top_at_300_°C_per_s": "2.8e+12", "log10_rate_constant_per_s": {"rev-vdW-DF2": [10.9, 11.2, 11.4], "r²SCAN+rVV10": [11.6, 11.8, 11.9], "optB88-vdW": [10.3, 10.7, 11.0], "RPBE": [9.8, 10.3, 10.6], "range": [1.8, 1.5, 1.3], "range_without_RPBE": [1.3, 1.1, 0.9]}}, "backward": {"rev-vdW-DF2_zero_point_change_to_the_top_eV": -0.06, "rev-vdW-DF2_prefactor_over_the_top_at_300_°C_per_s": "7.8e+12", "log10_rate_constant_per_s": {"rev-vdW-DF2": [4.7, 6.2, 7.2], "r²SCAN+rVV10": [3.4, 5.1, 6.3], "optB88-vdW": [4.7, 6.2, 7.2], "RPBE": [5.2, 6.6, 7.6], "range": [1.8, 1.5, 1.3], "range_without_RPBE": [1.3, 1.1, 0.9]}}}, "in_rev-vdW-DF2": {"apart": {"SiH3SiH2SiH2*": "Si to 3 Ni and 2 Si; H to 1 Ni (×4); Si to 2 Ni (×2)", "SiH2SiH2*": "Si to 2 Ni and 1 Si (×2); H to 1 Ni (×2)", "SiH3*": "Si to 3 Ni; H to 1 Ni (×2)"}, "along_the_path": {"before": {"eV_against_the_top_on_the_structures_mesh": -0.3, "parting_Si4–Si7_Å": 2.98, "bonded": "Si to 3 Ni and 2 Si; H to 1 Ni (×5); Si to 2 Ni and 1 Si; Si to 4 Ni and 1 Si"}, "top": {"eV_against_the_top_on_the_structures_mesh": 0.0, "parting_Si4–Si7_Å": 3.46, "bonded": "Si to 3 Ni and 2 Si; H to 1 Ni (×4); Si to 2 Ni and 1 Si (×2)"}, "after": {"eV_against_the_top_on_the_structures_mesh": -0.85, "parting_Si4–Si7_Å": 4.35, "bonded": "Si to 3 Ni and 2 Si; H to 1 Ni (×5); Si to 2 Ni and 1 Si; Si to 3 Ni and 1 Si"}}, "at_the_top": {"bonds_to_the_slab_Å": {"Si1–Ni(s)": [2.31, 2.31, 2.39], "Si1–Si(s)": [2.78, 2.8], "H2–Ni(s)": [1.66], "H3–Ni(s)": [1.66], "Si4–Ni(s)": [2.35, 2.42], "Si4–Si(s)": [2.85], "H5–Ni(s)": [1.58], "Si7–Ni(s)": [2.29, 2.33], "Si7–Si(s)": [2.58], "H8–Ni(s)": [1.62]}, "own_bonds_Å": {"Si1–H2": 1.65, "Si1–H3": 1.65, "Si1–Si4": 2.4, "Si4–H5": 1.72, "Si4–H6": 1.5, "Si7–H8": 1.65, "Si7–H9": 1.53, "Si7–H10": 1.49}, "bader_charge_e": 0.29, "bader_charges_e": {"Si1": 1.02, "Si4": 1.24, "Si7": 1.83}, "work_function_eV": {"clean": 4.95, "with_it": 4.81}, "d_band_centre_of_the_bonded_atoms_when_clean_eV": -1.5, "largest_move_of_a_slab_atom_Å": 0.55, "wavenumbers_cm-1": "438i 160 163 201 218 227 258 263 281 399 417 457 507 520 527 566 660 691 860 964 1059 1090 1204 1456 1468 1488 1549 1947 2057 2163", "structure_Å": "Si1 0.00 0.00 0.97; H2 1.51 -0.23 1.60; H3 -0.28 1.50 1.60; Si4 -1.76 -1.62 1.08; H5 -1.03 -3.16 1.36; H6 -2.38 -1.66 2.45; Si7 -3.99 -4.23 1.57; H8 -3.43 -5.78 1.63; H9 -5.47 -4.38 1.92; H10 -3.29 -3.56 2.70; Ni(s) 0.08 0.08 -1.42; Si(s) 0.66 -2.12 -0.75; Si(s) -2.15 0.55 -0.71; Ni(s) 2.07 -0.46 0.06; Ni(s) -0.56 2.05 0.06; Ni(s) -1.03 -3.58 -0.16; Ni(s) -3.54 -1.23 -0.40; Si(s) -3.26 -3.43 -0.78; Ni(s) -5.39 -3.11 0.09; Ni(s) -2.83 -5.59 0.14"}}, "run_times": ["a search for a fragment's poses with the learned potential PET-MAD (82 atoms): 489 s on 16 vCPUs (AMD EPYC).", "a search for a step's saddles with the learned potential PET-MAD (82 atoms): 1,317 s on 16 vCPUs (AMD EPYC).", "rev-vdW-DF2 search for a saddle and its ends in our DFT code, with the learned potential PET-MAD choosing the steps, 3 runs (82 atoms): 134 to 450 s each on 16 vCPUs (AMD EPYC).", "rev-vdW-DF2 relaxation of a slab in our DFT code (72 atoms): 23 s on 16 vCPUs (AMD EPYC).", "rev-vdW-DF2 single point on a slab in our DFT code, with a search for lower electronic states, 3 runs (72 to 82 atoms): 21 to 200 s each on 16 vCPUs (AMD EPYC).", "r²SCAN+rVV10 single point on a slab in our DFT code, with a search for lower electronic states, 2 runs (72 to 82 atoms): 89 to 96 s each on 16 vCPUs (AMD EPYC).", "optB88-vdW single point on a slab in our DFT code, with a search for lower electronic states, 2 runs (72 to 82 atoms): 32 to 39 s each on 16 vCPUs (AMD EPYC).", "RPBE single point on a slab in our DFT code, with a search for lower electronic states, 2 runs (72 to 82 atoms): 26 to 27 s each on 16 vCPUs (AMD EPYC).", "searches for saddles and their ends with a learned potential, and not DFT (82 atoms): 32 s on one shared H100.", "rev-vdW-DF2 force constants of an adsorbate by finite differences in our DFT code, 2 runs (82 atoms): 283 to 291 s each on 16 vCPUs (AMD EPYC)."]}